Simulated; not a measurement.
{"material": "amorphous SiO₂/largely crystalline HfO₂ with an oxide layer of 75% Ta and 25% Sc", "family": "dipole layers between amorphous silica and largely crystalline hafnia", "design": {"dopant": "Sc", "codopant": "Ta", "share": 75}, "added_cations_1e14_per_cm2": {"Sc": 1.81, "Ta": 5.44}, "method": "Learned potentials made this structure. NEP89 quenched the two films, and PET-MAD relaxed them, and then, with every mass set to 25 u, melted the middle of the stack at 5000 K, held it at 3200 K for 4.5 ps, cooled it to 1400 K in 9 ps and then to 100 K, and relaxed it. r²SCAN at 500 eV (PAW, Γ point, dipole correction) then relaxed it for up to 12 steps, towards 0.12 eV/Å. Atoms tagged 0 stayed where the potentials put them, and those tagged 2 moved as one body. The undoped stacks' and crystalline oxides' values were calculated beforehand in the DFT code, with the same PAW files. A threshold shift is the vacuum step of a blank, which is the same stack with a layer of HfO₂, less this stack's.", "check_against_measurements": "This method missed its check: for six elements, differences between mean shifts were 0.32 V off, where 0.25 was allowed and predicting no change gives 0.44. That supports a large change's direction, and not its size. The other quantities are unchecked. Measured with Sc alone, in other stacks: −0.05 V for a whole film of its oxide, with fixed charge taken out (Adachi et al., ECS Transactions 11(4), 157, 2007).", "limits": "There is no silicon channel, gate metal or fixed charge, and the layer was put at the interface by hand. The potentials have no explicit long-range electrostatics. PET-MAD's energies favour large dipoles more than r²SCAN's do, so it probably exaggerates differences between layers. The slab's free faces can set its gap. The melt's height is fixed by an assumed volume for each oxide, which the added thickness mostly repeats.", "note": "This is one small glass. Its step scatters from glass to glass by 0.6 to 1.2 V, depending on the layer, so only the mean of many is a prediction. A state's shares are as the DFT code divides it among the atoms, and another division would give other shares.", "zero_of_the_shifts": "The blank only adds HfO₂ to HfO₂, which should shift nothing, yet its vacuum step lies 0.26 ± 0.05 V from that of the stack with no layer, for an unknown cause. So the zero of these shifts is unsure by about that much, and those from the blank were mostly more negative than the measured ones. This layer's mean shift is negative from the blank and positive from the stack with no layer, so the calculation doesn't show which way it moves a threshold.", "threshold_shift_of_all_cells_V": {"mean": -0.075, "standard_error": 0.071, "cells": 124, "mean_from_the_stack_with_no_layer": 0.193}, "r2SCAN": {"vacuum_step_hafnia_less_silica_eV": -1.674, "slab_gap_eV": 3.448, "highest_filled_state_shares": {"O": 0.96, "Si": 0.01, "Hf": 0.02, "Sc": 0.0, "Ta": 0.01}, "lowest_empty_state_shares": {"O": 0.32, "Si": 0.0, "Hf": 0.09, "Sc": 0.01, "Ta": 0.59}, "threshold_shift_V": 0.698, "largest_force_left_eV_per_angstrom": 0.075, "dopants": {"Sc": {"effective_coordination_number": 5.04, "oxygen_bond_angstrom": 2.071, "share_of_its_oxygens_on_Si": 0.56, "share_of_its_oxygens_on_Hf": 0.22}, "Ta": {"effective_coordination_number": 5.73, "oxygen_bond_angstrom": 1.992, "share_of_its_oxygens_on_Si": 0.16, "share_of_its_oxygens_on_Hf": 0.75}}, "Si_O_Si_bridges": 43, "oxygens_on_one_Si": 9, "O_O_bonds": 0}, "structure_from_the_learned_potentials": {"cell_angstrom": [10.5, 10.5, 30.0], "elements": "O O O O O O Si O Si Si Si O O O O O Si Si Si O O O O O O Si Si Si O O O Si O O O O Si O O O O Si O O O O Si Si O O Si Si O O Si O O O O O Si Si Si Si O O O Si O O O Si O O Hf O O Hf O Hf O O O Hf O Hf O O O O Hf O Hf Hf Hf Hf O O O O O O Hf O O O Hf O Hf O O O O Hf O O Hf Hf O O O Hf O O Hf O Hf O O O Hf Hf O O O Hf Hf O O O O Hf O O O Sc Ta O O Sc O O O Ta O O O Ta O Ta O O O Ta O O O Ta O O", "tags": "10111001101101000101001001100010000101111001000010001111001111100101010121112212222122111221211121121122211112112222121221122112211122122111222111111111111111111111111111", "positions_angstrom": [[7.846, 2.554, 10.131], [5.072, 6.774, 6.687], [8.762, 7.036, 13.283], [5.974, 2.954, 12.007], [1.234, 8.045, 12.036], [7.881, 7.636, 6.35], [1.552, 8.604, 6.692], [5.361, 8.647, 11.012], [4.107, 5.627, 10.045], [4.148, 9.952, 6.525], [8.192, 9.506, 11.29], [3.463, 7.654, 13.327], [2.979, 3.093, 6.594], [3.366, 2.294, 12.44], [3.766, 5.393, 8.417], [9.77, 1.144, 8.782], [4.413, 2.364, 6.826], [5.584, 9.412, 12.46], [8.202, 1.289, 9.186], [4.041, 4.208, 10.804], [1.189, 4.68, 8.176], [5.832, 3.13, 6.518], [1.74, 0.131, 12.299], [2.469, 7.542, 7.557], [9.342, 5.638, 5.629], [2.404, 6.967, 12.299], [3.229, 0.736, 12.045], [9.357, 4.074, 6.076], [6.7, 7.83, 8.542], [0.802, 9.751, 7.556], [3.079, 6.607, 10.84], [0.252, 5.694, 9.037], [4.373, 0.968, 5.978], [9.897, 6.681, 8.037], [2.63, 5.498, 6.094], [7.809, 7.975, 10.825], [3.447, 0.871, 8.979], [8.403, 2.269, 12.699], [0.772, 9.751, 10.04], [5.623, 6.218, 10.195], [9.298, 4.466, 14.006], [7.42, 2.819, 6.798], [1.883, 1.278, 8.796], [2.343, 3.597, 15.02], [0.444, 3.66, 5.988], [4.423, 2.023, 8.414], [1.805, 4.212, 6.719], [0.62, 0.262, 8.795], [7.098, 10.015, 12.375], [3.784, 10.035, 8.118], [9.432, 7.019, 6.497], [6.34, 7.835, 6.964], [4.404, 10.44, 12.796], [0.201, 5.724, 10.545], [6.362, 7.667, 10.135], [7.538, 1.056, 17.564], [8.34, 2.939, 5.39], [7.462, 1.465, 7.731], [5.693, 8.566, 13.843], [3.692, 0.578, 10.508], [4.46, 3.458, 12.178], [8.356, 5.488, 13.182], [2.863, 4.88, 14.28], [3.541, 6.37, 7.142], [8.438, 3.956, 7.474], [7.9, 10.398, 9.943], [2.795, 9.296, 5.82], [7.56, 3.138, 11.635], [5.598, 9.187, 6.4], [9.649, 9.686, 11.967], [0.24, 7.899, 5.953], [0.732, 9.514, 11.637], [7.753, 2.986, 22.592], [8.399, 0.8, 15.109], [2.283, 6.313, 20.518], [7.015, 3.28, 15.323], [7.753, 9.987, 22.593], [3.915, 1.232, 23.089], [0.88, 3.284, 18.696], [1.249, 6.481, 24.184], [7.797, 1.234, 24.55], [10.281, 6.483, 22.791], [10.28, 2.983, 22.793], [1.022, 3.021, 16.407], [2.544, 4.732, 24.561], [1.25, 2.981, 24.185], [1.057, 8.288, 20.683], [2.042, 7.899, 15.706], [5.702, 7.041, 15.744], [7.796, 4.734, 24.548], [6.504, 2.981, 24.179], [6.432, 8.274, 20.629], [9.167, 4.732, 23.077], [2.07, 2.86, 20.355], [10.122, 4.681, 19.376], [7.577, 9.962, 20.373], [0.103, 1.232, 24.605], [8.854, 4.629, 21.024], [3.303, 10.168, 18.814], [5.357, 1.231, 24.61], [5.909, 9.983, 18.949], [8.144, 8.642, 16.135], [1.25, 9.981, 24.185], [0.103, 4.733, 24.607], [2.503, 6.485, 22.603], [6.365, 4.582, 20.593], [2.175, 9.984, 20.543], [6.123, 2.779, 19.023], [4.839, 8.284, 19.098], [10.279, 9.982, 22.794], [0.834, 6.323, 18.992], [1.123, 1.102, 20.431], [5.028, 9.982, 22.798], [6.504, 6.481, 24.178], [2.544, 1.235, 24.562], [5.356, 8.231, 24.61], [4.834, 1.176, 19.385], [9.167, 1.232, 23.077], [5.746, 6.44, 19.151], [2.502, 2.986, 22.602], [7.754, 6.486, 22.592], [7.375, 6.471, 20.512], [3.626, 8.116, 20.728], [2.544, 8.234, 24.559], [3.916, 8.232, 23.088], [8.891, 8.254, 20.973], [10.087, 8.056, 19.288], [5.357, 4.732, 24.61], [7.796, 8.233, 24.547], [6.346, 1.19, 20.79], [2.136, 9.986, 16.84], [7.439, 2.972, 17.238], [0.102, 8.231, 24.607], [5.028, 2.982, 22.798], [3.262, 5.783, 18.704], [6.504, 9.981, 24.179], [9.167, 8.232, 23.077], [3.862, 7.857, 17.378], [3.638, 1.148, 20.974], [3.51, 5.862, 15.461], [5.028, 6.481, 22.796], [3.915, 4.731, 23.089], [2.502, 9.988, 22.603], [1.071, 4.64, 20.858], [8.77, 1.359, 20.914], [5.637, 4.991, 15.325], [4.943, 4.6, 19.139], [7.958, 4.714, 11.774], [3.681, 2.972, 19.082], [7.35, 7.652, 14.585], [3.724, 4.84, 20.934], [8.874, 9.608, 18.773], [1.123, 5.215, 16.702], [8.959, 2.619, 14.52], [1.986, 5.611, 13.129], [1.236, 8.444, 18.016], [0.102, 10.264, 16.552], [4.087, 7.979, 15.148], [2.106, 1.448, 16.936], [2.08, 6.706, 17.225], [8.809, 6.422, 19.071], [3.748, 9.772, 15.601], [5.686, 4.462, 17.354], [7.554, 2.828, 20.552], [0.217, 2.165, 14.723], [8.525, 3.394, 18.988], [4.328, 4.431, 13.53], [8.751, 10.295, 16.641], [9.346, 3.18, 16.552], [6.946, 5.645, 14.049]]}, "structure_after_r2SCAN": {"cell_angstrom": [10.5, 10.5, 30.0], "elements": "O O O O O O Si O Si Si Si O O O O O Si Si Si O O O O O O Si Si Si O O O Si O O O O Si O O O O Si O O O O Si Si O O Si Si O O Si O O O O O Si Si Si Si O O O Si O O O Si O O Hf O O Hf O Hf O O O Hf O Hf O O O O Hf O Hf Hf Hf Hf O O O O O O Hf O O O Hf O Hf O O O O Hf O O Hf Hf O O O Hf O O Hf O Hf O O O Hf Hf O O O Hf Hf O O O O Hf O O O Sc Ta O O Sc O O O Ta O O O Ta O Ta O O O Ta O O O Ta O O", "tags": "10111001101101000101001001100010000101111001000010001111001111100101010121112212222122111221211121121122211112112222121221122112211122122111222111111111111111111111111111", "positions_angstrom": [[7.805, 2.583, 10.038], [5.072, 6.774, 6.687], [8.822, 6.822, 13.258], [5.968, 2.846, 11.947], [1.203, 7.951, 11.995], [7.881, 7.636, 6.35], [1.552, 8.604, 6.692], [5.348, 8.605, 10.994], [4.122, 5.58, 10.024], [4.148, 9.952, 6.525], [8.184, 9.483, 11.301], [3.421, 7.454, 13.271], [2.979, 3.093, 6.594], [3.361, 2.202, 12.364], [3.766, 5.393, 8.417], [9.77, 1.144, 8.782], [4.413, 2.364, 6.826], [5.576, 9.316, 12.463], [8.202, 1.289, 9.186], [4.065, 4.128, 10.725], [1.189, 4.68, 8.176], [5.832, 3.13, 6.518], [1.758, 0.02, 12.293], [2.469, 7.542, 7.557], [9.342, 5.638, 5.629], [2.331, 6.822, 12.241], [3.237, 0.63, 12.025], [9.357, 4.074, 6.076], [6.7, 7.83, 8.542], [0.802, 9.751, 7.556], [3.049, 6.513, 10.801], [0.252, 5.694, 9.037], [4.373, 0.968, 5.978], [9.897, 6.681, 8.037], [2.63, 5.498, 6.094], [7.806, 7.955, 10.819], [3.447, 0.871, 8.979], [8.375, 2.074, 12.548], [0.76, 9.736, 10.032], [5.632, 6.182, 10.193], [9.323, 4.199, 13.935], [7.42, 2.819, 6.798], [1.883, 1.278, 8.796], [2.33, 3.334, 14.843], [0.444, 3.66, 5.988], [4.423, 2.023, 8.414], [1.805, 4.212, 6.719], [0.62, 0.262, 8.795], [7.083, 9.928, 12.407], [3.784, 10.035, 8.118], [9.432, 7.019, 6.497], [6.34, 7.835, 6.964], [4.4, 10.348, 12.811], [0.193, 5.709, 10.544], [6.362, 7.637, 10.126], [7.467, 0.676, 17.421], [8.34, 2.939, 5.39], [7.462, 1.465, 7.731], [5.668, 8.369, 13.779], [3.708, 0.498, 10.491], [4.457, 3.352, 12.08], [8.426, 5.28, 13.137], [2.81, 4.67, 14.166], [3.541, 6.37, 7.142], [8.438, 3.956, 7.474], [7.895, 10.422, 9.988], [2.795, 9.296, 5.82], [7.543, 3.044, 11.566], [5.598, 9.187, 6.4], [9.647, 9.628, 11.972], [0.24, 7.899, 5.953], [0.724, 9.437, 11.617], [7.633, 2.498, 22.384], [8.385, 0.505, 14.968], [2.173, 5.857, 20.315], [6.998, 2.982, 15.142], [7.633, 9.499, 22.384], [3.794, 0.744, 22.881], [0.832, 2.871, 18.471], [1.129, 5.993, 23.976], [7.677, 0.746, 24.341], [10.161, 5.995, 22.582], [10.16, 2.495, 22.584], [1.017, 2.677, 16.206], [2.424, 4.244, 24.352], [1.13, 2.493, 23.977], [0.936, 7.828, 20.525], [2.001, 7.67, 15.597], [5.69, 6.737, 15.621], [7.676, 4.246, 24.339], [6.384, 2.493, 23.971], [6.339, 7.821, 20.451], [9.047, 4.244, 22.868], [1.987, 2.411, 20.138], [10.04, 4.238, 19.15], [7.482, 9.514, 20.167], [-0.017, 0.744, 24.397], [8.757, 4.165, 20.812], [3.229, 9.747, 18.628], [5.237, 0.743, 24.402], [5.844, 9.536, 18.761], [8.164, 8.31, 16.022], [1.13, 9.493, 23.977], [-0.018, 4.245, 24.398], [2.383, 5.997, 22.395], [6.256, 4.113, 20.422], [2.062, 9.516, 20.334], [6.037, 2.349, 18.824], [4.776, 7.838, 18.959], [10.159, 9.493, 22.585], [0.744, 5.903, 18.797], [1.038, 0.65, 20.199], [4.908, 9.494, 22.589], [6.383, 5.993, 23.97], [2.424, 0.747, 24.353], [5.236, 7.743, 24.402], [4.751, 0.731, 19.184], [9.047, 0.744, 22.869], [5.665, 5.991, 18.993], [2.382, 2.498, 22.394], [7.634, 5.998, 22.384], [7.299, 6.014, 20.306], [3.519, 7.663, 20.546], [2.424, 7.746, 24.35], [3.796, 7.743, 22.879], [8.781, 7.754, 20.761], [9.992, 7.613, 19.092], [5.236, 4.244, 24.402], [7.676, 7.745, 24.338], [6.243, 0.747, 20.593], [2.107, 9.659, 16.725], [7.367, 2.582, 17.05], [-0.018, 7.742, 24.399], [4.908, 2.494, 22.589], [3.177, 5.362, 18.514], [6.384, 9.492, 23.971], [9.047, 7.744, 22.868], [3.824, 7.445, 17.235], [3.548, 0.668, 20.771], [3.427, 5.614, 15.386], [4.908, 5.993, 22.587], [3.794, 4.243, 22.88], [2.382, 9.5, 22.394], [0.961, 4.179, 20.643], [8.674, 0.884, 20.704], [5.637, 4.71, 15.184], [4.863, 4.152, 18.968], [8.003, 4.588, 11.708], [3.607, 2.522, 18.887], [7.325, 7.398, 14.471], [3.606, 4.357, 20.73], [8.807, 9.192, 18.609], [1.047, 4.897, 16.5], [8.937, 2.338, 14.372], [1.926, 5.434, 13.039], [1.186, 8.083, 17.91], [0.07, 9.994, 16.482], [4.079, 7.709, 15.071], [2.136, 1.122, 16.714], [2.018, 6.367, 17.044], [8.714, 5.961, 18.848], [3.8, 9.484, 15.582], [5.626, 4.074, 17.187], [7.467, 2.367, 20.346], [0.199, 1.852, 14.542], [8.444, 2.951, 18.796], [4.31, 4.314, 13.431], [8.727, 9.981, 16.501], [9.305, 2.844, 16.408], [6.989, 5.393, 13.961]]}, "run_times": ["melt and quench of 2 cells with the learned potential PET-MAD, 64 runs (170 atoms): 2,195 to 5,505 s each on 4 vCPUs (AMD EPYC, Intel Xeon).", "r²SCAN relaxation, 126 runs (170 atoms): 146 to 971 s each on 16 vCPUs (AMD EPYC, Intel Xeon).", "HSE06 single point, 4 runs (170 atoms): 446 to 531 s each on 16 vCPUs (AMD EPYC)."]}